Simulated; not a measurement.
{"formula": "LaPt2Zn2", "space_group": "I4/mmm", "property": "phonon-limited electrical resistivity", "method": {"name": "Harmonic phonons and their coupling to the electrons by linear response in r²SCAN, without spin–orbit coupling, and then the Boltzmann equation, whose result our own script scales to the converged plasma energy", "program": "dft", "known_error": "In our tests it gave 0.35 to 1.6 times the measured resistivities of 37 compounds, and typically 0.85 times."}, "notes": ["The mesh of phonons stands for a supercell 11 Å wide. The electrons' smearing of 0.4 eV, with which the phonons were calculated, can hide a weak charge-density wave. For the sums over the Fermi surface, the phonons and their coupling were interpolated onto a much denser mesh.", "The resistivity that is given without an axis is the inverse of the conductivity's mean over directions, the mean free path is a mean too, and the plasma energy a root mean square.", "Spin–orbit coupling is left out, which may matter with Pt.", "In our tests on 20 superconductors, λ in r²SCAN was typically 1.5 times the value inferred from experiment."], "caution": "Some of these results are doubtful; see the notes after them.", "values": {"resistivity_300K_microohm_cm": 20, "resistivity_by_axis_300K_microohm_cm": {"a": 19, "c": 23}, "resistivity_rise_300K_percent_per_K": 0.34, "resistivity_77K_microohm_cm": 4.4, "resistivity_of_8nm_wire_along_best_of_three_axes_300K_microohm_cm": 30, "current_weighted_mean_free_path_300K_nm": 7.0, "drude_lifetime_300K_fs": 8.9, "electronic_thermal_conductivity_by_wiedemann_franz_300K_W_per_m_K": 37, "plasma_energy_eV": 5.2, "plasma_energy_by_axis_eV": {"a": 5.3, "c": 5.0}, "root_mean_square_fermi_speed_1e6_m_per_s": 0.7, "states_of_both_spins_at_fermi_level_per_eV_per_atom": 0.41, "electron_phonon_coupling_lambda": 0.49, "transport_electron_phonon_coupling": 0.47, "phonon_energy_below_which_half_of_the_transport_coupling_lies_meV": 7.0, "phonon_energy_below_which_half_of_the_resistivity_at_77K_lies_meV": 6.0}, "structure": {"cell": {"a": 4.04, "c": 11.887}, "sites": [["La", "2a", 0, 0, 0], ["Pt", "4e", 0, 0, 0.3851], ["Zn", "4d", 0, 0.5, 0.25]], "relaxed_in": "r²SCAN", "starting_structure": "a calculated one from the Open Quantum Materials Database"}, "ground_state": {"method": "r²SCAN", "program": "dft", "energy_above_hull_meV_per_atom": 0, "magnetic_order": "none"}, "notes_on_the_results": {"notes": ["In μΩ cm, the resistivity is 1207 times the transport coupling, λ_tr, over the square of the plasma energy in eV, times 0.99 for how fully 300 K excites the phonons, and times 0.98 for the rest: the current favours the states that scatter least, and the bands change within kT of the Fermi level. The rise with temperature and the value at 77 K are by Ziman's formula, which at 77 K lay 10 to 80% above the full Boltzmann equation in our tests.", "The wire is a square one along a, the best of three directions at right angles, whose walls scatter every electron diffusely. Wires in other directions may differ: in our two tests on cubic metals, they gave up to 7% more in NiAl, and about twice as much in ReO₃.", "The mean free path isn't scaled to the converged plasma energy, and its convergence with the mesh for the Fermi surface wasn't checked. With an eighth of the points on the mesh for the Fermi surface, the resistivity comes out within 1%, and the wire's differs by under 1%. The full mesh's density of states is within 3% of the converged one. The phonons' own mesh wasn't refined. At q = (0.5, 0, 0.5) in the reciprocal axes of the cell that is given, where a distortion would double the primitive cell, the phonons are merely interpolated, so an instability there could be missed."]}, "run_times": {"this_property": ["r²SCAN single point, 2 runs (5 atoms): 4 s (100 k-points) and 10 s (864 k-points) on 4 vCPUs (Intel Xeon).", "r²SCAN relaxation (5 atoms, 400 k-points, 3 steps): 9 s on 4 vCPUs (Intel Xeon).", "r²SCAN DFPT electron–phonon coupling with its ground state, Boltzmann resistivity and Eliashberg equations (5 atoms, 432 k-points, 16-point q-mesh, 8,192-point fine k- and q-mesh): 2.5 h on 16 vCPUs (Intel Xeon).", "Together these used 39 vCPU-hours."]}}